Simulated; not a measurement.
{"formula": "C7H2Cl3N", "space_group": "P2_1/c", "property": "effective masses", "method": {"name": "r²SCAN+rVV10 without spin–orbit coupling or phonons, as the bare bands' conductivity masses, averaged over each edge's carriers at 300 K", "program": "The DFT code and BoltzTraP2 26.3.1"}, "notes": ["A carrier's mass is the harmonic mean over directions.", "The distance to the next band is the least at one k-point, among the states within 0.1 eV of the edge.", "Values are capped at 50 mₑ. A heavier mass is only rough, and the interpolation's noise can make it far too light.", "Coordinates of k are in the reciprocal axes of the conventional cell.", "The remaining notes are on the crystal's structure and ground state.", "In a crystal of molecules, the gap in r²SCAN+rVV10 was typically 35 to 45% narrower than by G₀W₀ in our tests."], "structure": {"cell": {"a": 4.595, "b": 15.778, "c": 10.791, "beta": 98.33}, "sites": [["C", "4e", 0.0381, 0.2055, 0.1444], ["C", "4e", 0.0521, 0.0529, 0.1782], ["C", "4e", 0.1307, 0.1248, 0.1166], ["C", "4e", 0.1271, 0.5622, 0.2298], ["C", "4e", 0.1402, 0.7136, 0.2633], ["C", "4e", 0.2256, 0.6425, 0.199], ["C", "4e", 0.4357, 0.1604, 0.4648], ["H", "4e", 0.1039, 0.2394, 0.5953], ["H", "4e", 0.1252, -0.0093, 0.1545], ["N", "4e", 0.4041, 0.6516, 0.1094], ["Cl", "4e", 0.2341, 0.0253, 0.6534], ["Cl", "4e", 0.2665, 0.6883, 0.7282], ["Cl", "4e", 0.3479, 0.1137, -0.0002]], "relaxed_in": "r²SCAN+rVV10", "starting_structure": "a measured one from the Crystallography Open Database"}, "values": {"electron_mass_mₑ": 6.2, "electron_masses_by_direction_mₑ": {"at 25° from a": 3.0, "at 9° from [101]": 10, "along b": 18}, "electron_density_of_states_mass_mₑ": 7.1, "effective_density_of_conduction_states_at_300_K_per_cm3": 4.8e+20, "conduction_bottom_at": "near k = (0.5, 0, −0.38)", "distance_to_the_next_conduction_band_eV": 0.0, "hole_mass_mₑ": 3.1, "hole_masses_by_direction_mₑ": {"at 4° from a": 1.1, "at 4° from the normal to the ab plane": 13, "along b": "over 50"}, "hole_density_of_states_mass_mₑ": 6.1, "effective_density_of_valence_states_at_300_K_per_cm3": 3.7e+20, "valence_top_at": "near k = (0.5, 0, −0.38)", "distance_to_the_next_valence_band_eV": 0.0}, "ground_state": {"method": "r²SCAN+rVV10", "program": "dft", "energy_above_hull_meV_per_atom": 345, "magnetic_order": "none"}, "notes_on_the_results": {"notes": ["Holes, whose edge lies at a point near k = (0.5, 0, −0.38): 1.12 mₑ at 4° from a, 12.9 at 4° from the normal to the ab plane and 310 along b, with a harmonic mean of 3.09. Their density-of-states mass, with all bands and valleys, is 6.07 mₑ. Two bands meet at the edge, to within 5 meV."], "on_the_method": {"known_error": "We have no test on crystals of molecules or on bands as narrow as its electrons' and holes', whose masses depend strongly on the functional, and whose real carriers often hop as small polarons."}}, "run_times": {"this_property": ["r²SCAN+rVV10 single point with band energies, 6 runs (52 atoms, 20 k-points): from 15 s (bands at 1 k-point) to 2.4 min (bands at 320 k-points) on 16 vCPUs (Intel Xeon), summing to 8.1 min.", "BoltzTraP2, band interpolation and Boltzmann transport (52 atoms, 15 bands, 377 irreducible k-points): 4 s on 4 vCPUs (AMD EPYC).", "Together these used 2.2 vCPU-hours."]}}